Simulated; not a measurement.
{"formula": "BaCaF4", "space_group": "I4_1/amd", "property": "effective masses", "method": {"name": "r²SCAN without spin–orbit coupling or phonons, as the bare bands' conductivity masses, averaged over each edge's carriers at 300 K", "program": "The DFT code and BoltzTraP2 26.3.1", "known_error": "We have no test on bands as narrow as its holes', whose masses depend strongly on the functional, and whose real carriers often hop as small polarons, while in our tests the electrons' masses of 12 semiconductors were 8% off HSE06's."}, "notes": ["A carrier's mass is the harmonic mean over directions.", "The distance to the next band is the least at one k-point, among the states within 0.1 eV of the edge.", "Values are capped at 50 mₑ. A heavier mass is only rough, and the interpolation's noise can make it far too light.", "Coordinates of k are in the reciprocal axes of the conventional cell.", "The remaining notes are on the crystal's structure and ground state.", "The gap of a halide in r²SCAN is typically 25 to 35% too narrow, by our tests."], "values": {"electron_mass_mₑ": 0.55, "electron_masses_by_direction_mₑ": {"in the ab plane": 0.56, "along c": 0.53}, "electron_density_of_states_mass_mₑ": 0.54, "effective_density_of_conduction_states_at_300_K_per_cm3": 1e+19, "conduction_bottom_at": "Γ", "distance_to_the_next_conduction_band_eV": 0.39, "hole_mass_mₑ": 4.2, "hole_masses_by_direction_mₑ": {"in the ab plane": 2.8, "along c": "over 50"}, "hole_density_of_states_mass_mₑ": 11, "effective_density_of_valence_states_at_300_K_per_cm3": 9.6e+20, "valence_top_at": "zone-boundary point k = (0.5, 0, 0.5)", "distance_to_the_next_valence_band_eV": 0.0}, "structure": {"origin_choice": 2, "cell": {"a": 5.881, "c": 11.433}, "sites": [["Ba", "4a", 0, 0.75, 0.125], ["Ca", "4b", 0, 0.25, 0.375], ["F", "16f", 0.2796, 0, 0]], "relaxed_in": "r²SCAN", "starting_structure": "a calculated one from the Alexandria database"}, "ground_state": {"method": "r²SCAN", "program": "dft", "energy_above_hull_meV_per_atom": 55, "magnetic_order": "none"}, "notes_on_the_results": {"notes": ["Holes, whose edge lies at the zone-boundary point k = (0.5, 0, 0.5): 2.83 mₑ in the ab plane and 88 along c, with a harmonic mean of 4.18. Their density-of-states mass, with all bands and valleys, is 11.4 mₑ. At the edge's own wavevector, the next band lies 0.13 eV lower. Among the states within 0.1 eV of the edge, that vertical distance falls to zero."]}, "run_times": {"this_property": ["r²SCAN single point with band energies (12 atoms, 75 k-points, bands at 30 k-points): 11 s on 4 vCPUs (AMD EPYC).", "r²SCAN single point with band energies, 4 runs (12 atoms, 75 k-points): from 10 s to 18 s (both of those: bands at 320 k-points) on 16 vCPUs (AMD EPYC), summing to 58 s.", "BoltzTraP2, band interpolation and Boltzmann transport (12 atoms, 11 bands, 439 irreducible k-points): 6 s on 4 vCPUs (AMD EPYC).", "Together these used 17 vCPU-minutes."]}}